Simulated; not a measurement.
{"formula": "Cs2KMg2H7", "space_group": "I4/mmm", "property": "Bader charges", "method": {"name": "r²SCAN, with Bader's analysis of the density", "program": "our DFT code", "known_error": "In our tests on over 100 crystals, our DFT code's and VASP's mean charges of an element differed by 0.01 e in the median, and by about 0.3 e at most, in perchlorates, where our DFT code's match a calculation with all the electrons."}, "notes": ["A Bader charge is not an oxidation state: in a salt it's usually smaller, and in an alloy it also counts how the atoms share the space.", "Our own script averages the atoms' charges, and gives any maximum of the density on a bond between two like atoms of a non-metal or metalloid to those atoms.", "The remaining notes are on the crystal's structure and ground state.", "The gap in r²SCAN is typically 20 to 30% too narrow, by our tests."], "values": {"mean_charges_e": {"Cs": 0.74, "K": 0.8, "Mg": 1.65, "H": -0.8}, "mean_basin_volumes_Å3": {"Cs": 35.8, "K": 19.6, "Mg": 6.3, "H": 13.6}}, "structure": {"cell": {"a": 4.169, "c": 22.845}, "sites": [["Cs", "4e", 0, 0, 0.1828], ["K", "2a", 0, 0, 0], ["Mg", "4e", 0, 0, 0.4147], ["H", "2b", 0, 0, 0.5], ["H", "4e", 0, 0, 0.3296], ["H", "8g", 0, 0.5, 0.0853]], "relaxed_in": "r²SCAN", "starting_structure": "a calculated one from the Alexandria database"}, "ground_state": {"method": "r²SCAN", "program": "our DFT code", "energy_above_hull_meV_per_atom": 15, "magnetic_order": "none"}, "run_times": {"this_property": ["Our DFT code, r²SCAN single point with Bader charges (12 atoms, 243 k-points): 14 s on 4 vCPUs (Intel Xeon)."]}}